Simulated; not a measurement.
{"subject": "Diffusion of Si along the Σ19 (116)[1-10] symmetric tilt boundary of Mo (bcc)", "series": ["Solutes and the host's own atoms diffusing along the Σ19 (116)[1-10] symmetric tilt boundary of Mo (bcc), in which the moving element changes", "Diffusion of Si along grain boundaries of Mo (bcc), in which the boundary changes", "Diffusion of Si along the Σ19 (116)[1-10] symmetric tilt boundary of metals, in which the host changes"], "method": "Plane-wave PAW r²SCAN, at a cutoff of 450 eV, with no spin–orbit coupling, zero-point energy, tunnelling or entropy. The periodic cell has 108 sites and one defect, 8.2 Å from its images. Its size is fixed, as are the atoms at its second boundary, 14.1 Å away. The perfect crystal's cell has 128 sites, and meshes that are about as dense. A learned potential proposed the defect's forms and the hops between them, some of several atoms at once, within about 4.5 Å of the boundary. An optimiser of ours then relaxed on r²SCAN's forces the forms that might be lowest, and the forms and saddles of the lowest routes, aiming at 0.03 eV/Å, on 6 k-points and with a Gaussian smearing of 0.25 eV. Those runs had no spin. It passed by those of the host's hops that the potential, corrected by the case's DFT results, put about 0.3 eV or more under their route's top. For some lesser hop it found only a path that stays under the route's top, and no saddle. Hops in which atoms pass from site to site in a ring round the cell were left out. Each relaxed hop was traced from end to end, in steps that move no atom by more than about 1 Å, so a short one may have no points but its ends and its top. No frequencies were calculated. Each energy is a single point on 32 k-points, with a search for lower electronic states, extrapolated from a smearing of 0.15 eV. There the program solves a few k-points and interpolates to the rest, and the search's trials take a coarser mesh. The other methods are such single points on r²SCAN's deciding structures, on 32 k-points, scaled to their own volume of Mo: PBEsol (300 eV, lengths × 0.9932) and RPBE (300 eV, lengths × 1.008). Lengths, charges and moments are r²SCAN's. A route is a chain of hops that carries Si on without end, at least partly along the named direction, and its migration barrier is its highest point over that defect's lowest form. A guest and its vacancy or extra atom travel together, within about half the cell's width, so routes on which they part are left out. Each activation energy counts from the lowest state in its own cell, so where the boundary binds the mover it can have a higher one than the crystal and still carry more. An activation energy adds the cost of forming that defect from the lowest state of Si in the same cell, with the host's atoms taken from or given to the perfect crystal.", "known_errors": "In random cases without a gap, a second search, twice as hard and on another potential, changed the easiest direction's value by 0.03 eV on average (2% of the mean value), and by over 0.1 eV in 4 of 32, and the other direction's by 0.02 eV on average (1% of the mean value), and by over 0.1 eV in 3 of 32. In tests, mostly of metals' grain boundaries, a new search in a cell of about twice the area changed the easiest direction's value by 0.15 eV on average (8% of the mean value), and by over 0.1 eV in 7 of 12, and the other direction's by 0.13 eV on average (6% of the mean value), and by over 0.1 eV in 3 of 11. One ordered boundary or interface at 0 K isn't a real one, which is more disordered and has many routes.", "lab_check": "This sort missed its lab check, of activation energies in metals. Differences between guests in one metal were off by 0.41 eV, or 148% of their measured size. Differences between metals' self-diffusion were off by 0.50 eV, or 54% of their measured size. Most guests' measurements are of the triple product, which includes segregation, and were compared with the route's top over the guest in the perfect crystal. The median of three of our higher-energy boundaries stood for a polycrystal. Each was taken in its easiest direction, though a real polycrystal needs the harder ones too.", "clean_boundary": {"method": "r²SCAN", "crystal": "bcc", "sigma": 19, "disorientation_deg": 26.53, "energy_J_m2": 2.155, "excess_volume_A": 0.3, "work_of_separation_J_m2": 4.65, "roomiest_hole_radius_A": 2.23, "roomiest_hole_radius_in_the_bulk_A": 1.76, "repeat_in_coincidence_cells": 1, "found_by": "A search of 2,052 trials on interatomic potentials, ranked by the learned PET-MAD, varied the grains' slide, the boundary's number of atoms and its repeat, at the crystal's composition. r²SCAN relaxed the lowest candidates, and this is the lowest of those that ended soundly, or the simplest that ties with it. Another form lies within 3% of its energy."}, "doubts": ["Some of these results are doubtful; see the notes after them."], "in_the_perfect_crystal": [{"defect": "Si on a site", "searched": {"PET-MAD": {"starts": 5, "forms": 1}, "r²SCAN": {"forms": 1}}, "forms": [{"form": "A", "Si": {"neighbours_A": {"Mo": [2.73, 2.74, 2.74, 2.74, 2.74, 2.74, 2.74, 2.74, 3.11, 3.11, 3.11, 3.11, 3.11, 3.11]}, "next_atom_beyond_those_A": 4.46, "Voronoi_volume_A3": 15.6, "from_the_nearest_Mo_site_A": 0.0, "Bader_charge_e": -0.56}, "over_the_lowest_form_eV": {"r²SCAN": 0.0}}], "lowest_form_over_the_lowest_state_of_Si_here_eV": {"r²SCAN": 0.0, "PBEsol": 0.0, "RPBE": 0.0}}, {"defect": "Si in place of Mo, with one Mo vacancy", "searched": {"PET-MAD": {"starts": 25, "forms": 6, "paths": 15}, "r²SCAN": {"forms": 2, "paths": 2}}, "forms": [{"form": "A", "Si": {"neighbours_A": {"Mo": [2.7, 2.7, 2.7, 2.76, 2.76, 2.76, 2.83, 3.02, 3.02, 3.02, 3.18, 3.18, 3.18]}, "next_atom_beyond_those_A": 4.35, "Voronoi_volume_A3": 17.2, "from_the_nearest_Mo_site_A": 0.11, "Bader_charge_e": -0.55}, "emptiest_Mo_site_before_it_was_emptied": {"neighbours_A": {"Mo": [2.73, 2.73, 2.73, 2.73, 2.73, 2.73, 2.73, 2.73, 3.15, 3.15, 3.15, 3.15, 3.15, 3.15]}, "next_atom_beyond_those_A": 4.46, "Voronoi_volume_A3": 15.6}, "nearest_atom_to_that_site_now_A": 2.62, "Si_to_that_A": 2.62, "over_the_lowest_form_eV": {"r²SCAN": 0.0}}, {"form": "B", "Si": {"neighbours_A": {"Mo": [2.72, 2.72, 2.72, 2.72, 2.74, 2.74, 2.74, 2.74, 3.1, 3.1, 3.1, 3.1, 3.13]}, "next_atom_beyond_those_A": 4.42, "Voronoi_volume_A3": 15.8, "from_the_nearest_Mo_site_A": 0.01, "Bader_charge_e": -0.62}, "emptiest_Mo_site_before_it_was_emptied": {"neighbours_A": {"Mo": [2.73, 2.73, 2.73, 2.73, 2.73, 2.73, 2.73, 2.73, 3.15, 3.15, 3.15, 3.15, 3.15, 3.15]}, "next_atom_beyond_those_A": 4.46, "Voronoi_volume_A3": 15.6}, "nearest_atom_to_that_site_now_A": 2.71, "Si_to_that_A": 3.14, "over_the_lowest_form_eV": {"r²SCAN": 0.19}}], "lowest_form_over_the_lowest_state_of_Si_here_eV": {"r²SCAN": 2.87, "PBEsol": 2.83, "RPBE": 2.6}, "main_hops": [{"hop": 1, "between_forms": ["A", "A"], "atoms_that_move_A": [["Si", 2.51]], "Si_at_the_top": {"neighbours_A": {"Mo": [2.61, 2.61, 2.61, 2.61, 2.61, 2.61]}, "next_atom_beyond_those_A": 3.41, "Voronoi_volume_A3": 18.9, "Bader_charge_e": -0.37}, "top_over_its_two_ends_eV": {"r²SCAN": [0.58, 0.58]}, "top_over_the_lowest_form_eV": {"r²SCAN": 0.58}}, {"hop": 2, "between_forms": ["A", "B"], "atoms_that_move_A": [["Mo", 2.66]], "Mo_at_the_top": {"neighbours_A": {"Mo": [2.62, 2.62, 2.69, 2.72, 2.72], "Si": [2.66]}, "next_atom_beyond_those_A": 3.2, "Voronoi_volume_A3": 19.2, "Bader_charge_e": 0.17}, "top_over_its_two_ends_eV": {"r²SCAN": [1.37, 1.17]}, "top_over_the_lowest_form_eV": {"r²SCAN": 1.37}}], "lowest_route_in_any_direction": {"hops_in_a_repeat": 5, "repeat_A": 2.74, "highest_hop": 2, "migration_barrier_eV": {"r²SCAN": 1.37, "PBEsol": 1.24, "RPBE": 1.19}}}, {"defect": "Si as an interstitial, or on a site beside an interstitial Mo atom", "not_calculated": "The learned potential put this defect's forms, and any routes that it found, over 1 eV above another's."}], "at_the_boundary": [{"defect": "Si on a site", "searched": {"PET-MAD": {"starts": 33, "forms": 17}, "r²SCAN": {"forms": 2}}, "forms": [{"form": "A", "Si": {"height_A": 0.52, "neighbours_A": {"Mo": [2.52, 2.54, 2.56, 2.59, 2.6, 2.61, 2.61, 2.76, 2.76, 3.08, 3.08]}, "next_atom_beyond_those_A": 4.16, "Voronoi_volume_A3": 13.9, "from_the_nearest_Mo_site_A": 0.04, "Bader_charge_e": -0.68}, "over_the_lowest_form_eV": {"r²SCAN": 0.0}}], "lowest_form_over_the_lowest_state_of_Si_here_eV": {"r²SCAN": 0.0, "PBEsol": 0.0, "RPBE": 0.0}}, {"defect": "Si in place of Mo, with one Mo vacancy", "searched": {"PET-MAD": {"starts": 292, "forms": 300, "paths": 918}, "r²SCAN": {"forms": 45, "paths": 26, "further_tops_looked_at": 17}}, "forms": [{"form": "A", "Si": {"height_A": 0.54, "neighbours_A": {"Mo": [2.51, 2.53, 2.57, 2.6, 2.6, 2.6, 2.6, 2.68, 2.7, 3.08, 3.08]}, "next_atom_beyond_those_A": 4.07, "Voronoi_volume_A3": 13.6, "from_the_nearest_Mo_site_A": 0.05, "Bader_charge_e": -0.62}, "emptiest_Mo_site_before_it_was_emptied": {"height_A": 0.49, "neighbours_A": {"Mo": [2.55, 2.56, 2.62, 2.63, 2.63, 2.65, 2.65, 2.83, 2.92, 3.11, 3.11]}, "next_atom_beyond_those_A": 4.13, "Voronoi_volume_A3": 14.7}, "nearest_atom_to_that_site_now_A": 2.39, "Si_to_that_A": 4.46, "over_the_lowest_form_eV": {"r²SCAN": 0.0}}, {"form": "B", "Si": {"height_A": 0.44, "neighbours_A": {"Mo": [2.5, 2.51, 2.55, 2.56, 2.56, 2.61, 2.69, 2.77, 3.0, 3.12]}, "next_atom_beyond_those_A": 3.72, "Voronoi_volume_A3": 14.8, "from_the_nearest_Mo_site_A": 0.07, "Bader_charge_e": -0.66}, "emptiest_Mo_site_before_it_was_emptied": {"height_A": 0.89, "neighbours_A": {"Mo": [2.59, 2.62, 2.63, 2.63, 2.64, 2.64, 2.76, 2.81, 2.97, 3.21, 3.21]}, "next_atom_beyond_those_A": 3.73, "Voronoi_volume_A3": 15.7}, "nearest_atom_to_that_site_now_A": 2.33, "Si_to_that_A": 2.58, "over_the_lowest_form_eV": {"r²SCAN": 0.51}}, {"form": "C", "Si": {"height_A": 0.9, "neighbours_A": {"Mo": [2.5, 2.51, 2.57, 2.58, 2.6, 2.61, 2.73, 2.8, 2.96, 3.18]}, "next_atom_beyond_those_A": 3.7, "Voronoi_volume_A3": 15.1, "from_the_nearest_Mo_site_A": 0.16, "Bader_charge_e": -0.66}, "emptiest_Mo_site_before_it_was_emptied": {"height_A": 0.49, "neighbours_A": {"Mo": [2.55, 2.56, 2.62, 2.63, 2.63, 2.65, 2.65, 2.83, 2.92, 3.11, 3.11]}, "next_atom_beyond_those_A": 4.13, "Voronoi_volume_A3": 14.7}, "nearest_atom_to_that_site_now_A": 2.29, "Si_to_that_A": 2.56, "over_the_lowest_form_eV": {"r²SCAN": 0.59}}, {"form": "D", "Si": {"height_A": 0.59, "neighbours_A": {"Mo": [2.4, 2.43, 2.43, 2.53, 2.53, 2.6, 2.62, 2.67, 2.96, 2.96]}, "next_atom_beyond_those_A": 4.03, "Voronoi_volume_A3": 12.9, "from_the_nearest_Mo_site_A": 0.11, "Bader_charge_e": -0.68}, "emptiest_Mo_site_before_it_was_emptied": {"height_A": 2.27, "neighbours_A": {"Mo": [2.64, 2.64, 2.64, 2.68, 2.71, 2.71, 2.83, 2.92, 3.07, 3.17, 3.17, 3.19, 3.19]}, "next_atom_beyond_those_A": 3.83, "Voronoi_volume_A3": 16.2}, "nearest_atom_to_that_site_now_A": 1.76, "Si_to_that_A": 2.92, "host_atoms_well_off_their_sites": 2, "over_the_lowest_form_eV": {"r²SCAN": 0.78}}, {"form": "E", "Si": {"height_A": 1.06, "neighbours_A": {"Mo": [2.67, 2.76, 2.76, 2.77, 2.82, 2.82, 2.85, 2.94, 2.94, 3.04, 3.04, 3.06, 3.22]}, "next_atom_beyond_those_A": 4.43, "Voronoi_volume_A3": 16.6, "from_the_nearest_Mo_site_A": 0.22, "Bader_charge_e": -0.61}, "emptiest_Mo_site_before_it_was_emptied": {"height_A": 2.27, "neighbours_A": {"Mo": [2.64, 2.64, 2.64, 2.68, 2.71, 2.71, 2.83, 2.92, 3.07, 3.17, 3.17, 3.19, 3.19]}, "next_atom_beyond_those_A": 3.83, "Voronoi_volume_A3": 16.2}, "nearest_atom_to_that_site_now_A": 1.46, "Si_to_that_A": 3.12, "host_atoms_well_off_their_sites": 3, "over_the_lowest_form_eV": {"r²SCAN": 1.87}}, {"form": "F", "Si": {"height_A": 0.5, "neighbours_A": {"Mo": [2.64, 2.68, 2.71, 2.76, 2.77, 2.9, 3.01, 3.03, 3.13, 3.14, 3.15, 3.27]}, "next_atom_beyond_those_A": 3.55, "Voronoi_volume_A3": 17.8, "from_the_nearest_Mo_site_A": 1.13, "Bader_charge_e": -0.52}, "emptiest_Mo_site_before_it_was_emptied": {"height_A": 2.27, "neighbours_A": {"Mo": [2.64, 2.64, 2.64, 2.68, 2.71, 2.71, 2.83, 2.92, 3.07, 3.17, 3.17, 3.19, 3.19]}, "next_atom_beyond_those_A": 3.83, "Voronoi_volume_A3": 16.2}, "nearest_atom_to_that_site_now_A": 1.52, "Si_to_that_A": 3.39, "host_atoms_well_off_their_sites": 2, "over_the_lowest_form_eV": {"r²SCAN": 2.52}}, {"form": "G", "Si": {"height_A": 0.79, "neighbours_A": {"Mo": [2.5, 2.57, 2.57, 2.59, 2.62, 2.62, 2.67, 2.93, 3.0, 3.0]}, "next_atom_beyond_those_A": 3.65, "Voronoi_volume_A3": 14.9, "from_the_nearest_Mo_site_A": 0.64, "Bader_charge_e": -0.6}, "emptiest_Mo_site_before_it_was_emptied": {"height_A": 3.15, "neighbours_A": {"Mo": [2.64, 2.7, 2.73, 2.73, 2.73, 2.75, 2.75, 2.78, 3.12, 3.12, 3.15, 3.15, 3.17]}, "next_atom_beyond_those_A": 4.21, "Voronoi_volume_A3": 15.9}, "nearest_atom_to_that_site_now_A": 1.7, "Si_to_that_A": 5.17, "host_atoms_well_off_their_sites": 2, "over_the_lowest_form_eV": {"r²SCAN": 2.72}}, {"form": "H", "Si": {"height_A": 1.55, "neighbours_A": {"Mo": [2.55, 2.58, 2.73, 2.74, 2.76, 2.86, 2.93, 2.97, 3.16]}, "next_atom_beyond_those_A": 3.24, "Voronoi_volume_A3": 17.8, "from_the_nearest_Mo_site_A": 0.18, "Bader_charge_e": -0.6}, "emptiest_Mo_site_before_it_was_emptied": {"height_A": 2.27, "neighbours_A": {"Mo": [2.64, 2.64, 2.64, 2.68, 2.71, 2.71, 2.83, 2.92, 3.07, 3.17, 3.17, 3.19, 3.19]}, "next_atom_beyond_those_A": 3.83, "Voronoi_volume_A3": 16.2}, "nearest_atom_to_that_site_now_A": 2.38, "Si_to_that_A": 3.34, "over_the_lowest_form_eV": {"r²SCAN": 2.92}}], "main_hops": [{"hop": 1, "between_forms": ["B", "C"], "atoms_that_move_A": [["Si", 2.51]], "Si_at_the_top": {"height_A": 0.25, "neighbours_A": {"Mo": [2.37, 2.38, 2.57, 2.6, 2.84, 2.85]}, "next_atom_beyond_those_A": 2.99, "Voronoi_volume_A3": 16.2, "Bader_charge_e": -0.49}, "top_over_its_two_ends_eV": {"r²SCAN": [0.68, 0.6]}, "top_over_the_lowest_form_eV": {"r²SCAN": 1.19}}, {"hop": 2, "between_forms": ["D", "B"], "atoms_that_move_A": [["Mo", 1.62], ["Mo", 0.87]], "Mo_at_the_top": {"height_A": 1.54, "neighbours_A": {"Si": [2.44], "Mo": [2.55, 2.56, 2.78, 2.89, 2.92]}, "next_atom_beyond_those_A": 3.13, "Voronoi_volume_A3": 18.3, "Bader_charge_e": 0.07}, "top_over_its_two_ends_eV": {"r²SCAN": [0.44, 0.72]}, "top_over_the_lowest_form_eV": {"r²SCAN": 1.22}}, {"hop": 3, "between_forms": ["H", "F"], "atoms_that_move_A": [["Mo", 1.19], ["Si", 1.13], ["Mo", 0.94]], "Si_at_the_top": {"height_A": 1.16, "neighbours_A": {"Mo": [2.52, 2.59, 2.62, 2.83, 2.88, 2.88, 2.93, 3.05, 3.11]}, "next_atom_beyond_those_A": 3.38, "Voronoi_volume_A3": 17.9, "Bader_charge_e": -0.54}, "top_over_its_two_ends_eV": {"r²SCAN": [0.1, 0.49]}, "top_over_the_lowest_form_eV": {"r²SCAN": 3.01}}, {"hop": 4, "between_forms": ["G", "E"], "atoms_that_move_A": [["Mo", 1.07], ["Mo", 1.07], ["Mo", 1.06], ["Mo", 1.05], ["Mo", 1.03], ["Mo", 0.95], ["Mo", 0.92], ["Mo", 0.92]], "Mo_at_the_top": {"height_A": 1.02, "neighbours_A": {"Mo": [2.51, 2.54, 2.62, 2.64, 2.75, 2.76, 2.77, 2.97, 3.01]}, "next_atom_beyond_those_A": 3.45, "Voronoi_volume_A3": 16.5, "Bader_charge_e": -0.1}, "top_over_its_two_ends_eV": {"r²SCAN": [0.59, 1.45]}, "top_over_the_lowest_form_eV": {"r²SCAN": 3.31}}], "lowest_route_along_[1-10]": {"hops_in_a_repeat": 6, "repeat_A": {"[1-10]": 4.46, "[33-1]": 0.0}, "highest_hop": 2, "migration_barrier_eV": {"r²SCAN": 1.22, "PBEsol": 1.16, "RPBE": 1.1}}, "lowest_route_along_[33-1]": {"hops_in_a_repeat": 22, "repeat_A": {"[1-10]": 0.0, "[33-1]": 6.87}, "highest_hop": 4, "migration_barrier_eV": {"r²SCAN": 3.31, "PBEsol": 3.08, "RPBE": 2.92}}}, {"defect": "Si as an interstitial, or on a site beside an interstitial Mo atom", "searched": {"PET-MAD": {"starts": 232, "forms": 109, "paths": 795}, "r²SCAN": {"forms": 20, "paths": 10, "further_tops_looked_at": 33}}, "forms": [{"form": "A", "Si": {"height_A": 0.53, "neighbours_A": {"Mo": [2.54, 2.55, 2.6, 2.6, 2.61, 2.61, 2.61, 2.85, 2.87, 2.98, 2.98]}, "next_atom_beyond_those_A": 4.15, "Voronoi_volume_A3": 14.1, "from_the_nearest_Mo_site_A": 0.12, "Bader_charge_e": -0.68}, "Mo_atom_farthest_off_a_site": {"height_A": 0.51, "neighbours_A": {"Mo": [2.45, 2.54, 2.55, 2.56, 2.73, 2.81, 2.82, 3.07, 3.11]}, "next_atom_beyond_those_A": 3.24, "Voronoi_volume_A3": 16.0, "from_the_nearest_Mo_site_A": 1.33}, "Si_to_that_A": 4.15, "host_atoms_well_off_their_sites": 2, "over_the_lowest_form_eV": {"r²SCAN": 0.0}}, {"form": "B", "Si": {"height_A": 0.42, "neighbours_A": {"Mo": [2.39, 2.45, 2.49, 2.5, 2.51, 2.53, 2.56, 3.04, 3.1]}, "next_atom_beyond_those_A": 3.75, "Voronoi_volume_A3": 14.1, "from_the_nearest_Mo_site_A": 2.12, "Bader_charge_e": -0.59}, "over_the_lowest_form_eV": {"r²SCAN": 0.44}}, {"form": "C", "Si": {"height_A": 0.89, "neighbours_A": {"Mo": [2.37, 2.42, 2.51, 2.52, 2.53, 2.54, 2.58, 3.01, 3.04]}, "next_atom_beyond_those_A": 3.7, "Voronoi_volume_A3": 14.2, "from_the_nearest_Mo_site_A": 1.95, "Bader_charge_e": -0.57}, "over_the_lowest_form_eV": {"r²SCAN": 0.56}}, {"form": "D", "Si": {"height_A": 0.93, "neighbours_A": {"Mo": [2.57, 2.59, 2.62, 2.63, 2.65, 2.69, 2.73, 2.73, 2.79, 2.87, 3.17, 3.26]}, "next_atom_beyond_those_A": 3.8, "Voronoi_volume_A3": 14.6, "from_the_nearest_Mo_site_A": 0.04, "Bader_charge_e": -0.63}, "Mo_atom_farthest_off_a_site": {"height_A": 0.41, "neighbours_A": {"Mo": [2.46, 2.49, 2.59, 2.65, 2.69, 2.75], "Si": [2.73]}, "next_atom_beyond_those_A": 3.06, "Voronoi_volume_A3": 16.1, "from_the_nearest_Mo_site_A": 1.39}, "Si_to_that_A": 2.73, "host_atoms_well_off_their_sites": 2, "over_the_lowest_form_eV": {"r²SCAN": 0.58}}], "main_hops": [{"hop": 1, "between_forms": ["B", "C"], "atoms_that_move_A": [["Si", 2.6]], "Si_at_the_top": {"height_A": 0.27, "neighbours_A": {"Mo": [2.3, 2.31]}, "next_atom_beyond_those_A": 2.55, "Voronoi_volume_A3": 15.2, "Bader_charge_e": -0.32}, "top_over_its_two_ends_eV": {"r²SCAN": [0.67, 0.55]}, "top_over_the_lowest_form_eV": {"r²SCAN": 1.12}}, {"hop": 2, "between_forms": ["C", "D"], "atoms_that_move_A": [["Si", 2.93], ["Mo", 2.82], ["Mo", 1.4]], "Si_at_the_top": {"height_A": 0.35, "neighbours_A": {"Mo": [2.35, 2.41, 2.46, 2.47, 2.5, 2.67]}, "next_atom_beyond_those_A": 3.34, "Voronoi_volume_A3": 16.4, "Bader_charge_e": -0.28}, "top": "A saddle that converged only to 0.23 eV/Å.", "top_over_its_two_ends_eV": {"r²SCAN": [2.58, 2.56]}, "top_over_the_lowest_form_eV": {"r²SCAN": 3.14}}], "lowest_route_along_[1-10]": {"hops_in_a_repeat": 3, "repeat_A": {"[1-10]": 4.46, "[33-1]": 0.0}, "highest_hop": 1, "migration_barrier_eV": {"r²SCAN": 1.12, "PBEsol": 1.19, "RPBE": 1.07}}, "lowest_route_along_[33-1]": {"hops_in_a_repeat": 7, "repeat_A": {"[1-10]": 4.46, "[33-1]": 6.87}, "highest_hop": 2, "migration_barrier_eV": {"r²SCAN": 3.14, "PBEsol": 3.11, "RPBE": 2.89}}}], "result": {"in the perfect crystal": {"carried_in_r²SCAN_by": "Si in place of Mo, with one Mo vacancy", "activation_energy_eV": {"r²SCAN": 4.24, "PBEsol": 4.07, "RPBE": 3.79}}, "along [1-10]": {"carried_in_r²SCAN_by": "Si as an interstitial, or on a site beside an interstitial Mo atom", "activation_energy_eV": {"r²SCAN": 1.53, "PBEsol": 1.51, "RPBE": 1.39}}, "along [33-1]": {"carried_in_r²SCAN_by": "Si as an interstitial, or on a site beside an interstitial Mo atom", "activation_energy_eV": {"r²SCAN": 3.56, "PBEsol": 3.42, "RPBE": 3.21}}, "segregation_energy_eV_negative_if_bound": {"r²SCAN": -1.62, "PBEsol": -1.51, "RPBE": -1.49}, "easiest_top_over_the_lowest_state_in_the_perfect_crystal_eV": {"r²SCAN": -0.1, "PBEsol": 0.0, "RPBE": -0.1}, "easiest_direction_less_the_perfect_crystal_eV": {"r²SCAN": -2.71, "PBEsol": -2.56, "RPBE": -2.4}, "agreement": "The methods agree on the sign. In r²SCAN, PBEsol and RPBE the activation energy is lower along the boundary. They span 0.31 eV, or 11% of the largest.", "with_the_segregation_energy_counted": {"about": "That difference plus the segregation energy is the change in the activation energy of the flux of Si, while it's dilute and in equilibrium with the perfect crystal. A strongly bound one soon fills its sites, and then gains less.", "easiest_direction_less_the_perfect_crystal_eV": {"r²SCAN": -4.33, "PBEsol": -4.08, "RPBE": -3.88}, "agreement": "The methods agree on the sign. In r²SCAN, PBEsol and RPBE that flux has a lower activation energy along the boundary. They span 0.45 eV, or 10% of the largest."}, "log10_rates": {"about": "The common logarithm of (kT/h) exp(−E/kT), per second, with that activation energy as E. The prefactor is assumed, and entropies and correlation are left out, so it may be off by a few powers of ten.", "at_100_C": {"easiest direction": {"r²SCAN": -7.8, "PBEsol": -7.5, "RPBE": -5.9, "spread": 1.9}, "perfect crystal": {"r²SCAN": -44.4, "PBEsol": -42.1, "RPBE": -38.3, "spread": 6.1}}, "at_400_C": {"easiest direction": {"r²SCAN": 1.7, "PBEsol": 1.8, "RPBE": 2.7, "spread": 1.0}, "perfect crystal": {"r²SCAN": -18.6, "PBEsol": -17.3, "RPBE": -15.2, "spread": 3.4}}}}, "structures": {"of": "Si as an interstitial, or on a site beside an interstitial Mo atom, at the boundary, relaxed in r²SCAN", "cell_A": [[4.4559, 6.867, 0.0], [-4.4559, 6.867, 0.0], [0.0, 0.0, 28.1964]], "boundary_at_z_A": 14.1, "symbols": "Mo Mo Mo Mo Mo Mo Mo Mo Mo Mo Mo Mo Mo Mo Mo Mo Mo Mo Mo Mo Mo Mo Mo Mo Mo Mo Mo Mo Mo Mo Mo Mo Mo Mo Mo Mo Mo Mo Mo Mo Mo Mo Mo Mo Mo Mo Mo Mo Mo Mo Mo Mo Mo Mo Mo Mo Mo Mo Mo Mo Mo Mo Mo Mo Mo Mo Mo Mo Mo Mo Mo Mo Mo Mo Mo Mo Mo Mo Mo Mo Mo Mo Mo Mo Mo Mo Mo Mo Mo Mo Mo Mo Mo Mo Mo Mo Mo Mo Mo Mo Mo Mo Mo Mo Mo Mo Mo Mo Si", "lowest_form_A": [[1.11, 2.81, 0.49], [3.34, 4.98, 0.5], [1.11, 0.24, 1.03], [3.34, 2.45, 1.87], [3.34, 0.03, 26.59], [1.11, 4.84, 27.13], [3.34, 2.54, 27.31], [1.11, 9.68, 0.49], [3.34, 11.85, 0.5], [1.11, 7.11, 1.03], [3.34, 9.32, 1.87], [3.34, 6.89, 26.59], [1.11, 11.71, 27.13], [3.34, 9.41, 27.31], [1.12, 4.71, 2.19], [3.34, 6.81, 2.63], [1.11, 2.09, 3.31], [3.34, 4.31, 3.73], [1.11, 6.46, 4.21], [3.34, 1.76, 4.79], [1.12, 3.94, 5.27], [3.34, 6.12, 5.75], [1.11, 1.41, 6.3], [3.34, 3.59, 6.8], [1.11, 5.76, 7.29], [3.34, 1.06, 7.82], [1.11, 3.23, 8.33], [3.34, 5.4, 8.83], [1.12, 0.7, 9.34], [3.34, 2.89, 9.87], [1.11, 5.05, 10.32], [3.34, 0.37, 10.85], [1.12, 2.52, 11.39], [3.34, 4.77, 11.86], [0.98, 6.9, 12.37], [3.34, 2.11, 12.97], [1.04, 4.34, 13.23], [0.11, -0.32, 14.61], [2.12, 6.54, 14.62], [1.06, 4.34, 16.02], [3.34, 2.14, 16.31], [1.23, 0.04, 16.88], [3.34, 4.79, 17.4], [1.12, 2.54, 17.88], [3.34, 0.39, 18.38], [1.11, 5.08, 18.95], [3.34, 2.92, 19.39], [1.12, 0.74, 19.92], [3.34, 5.45, 20.43], [1.11, 3.28, 20.94], [3.34, 1.11, 21.42], [1.11, 5.82, 21.98], [3.34, 3.65, 22.46], [1.11, 1.48, 22.96], [3.34, 6.18, 23.49], [1.11, 4.02, 24.01], [3.34, 1.82, 24.44], [1.11, 6.55, 25.06], [3.34, 4.41, 25.52], [1.11, 2.17, 25.94], [1.12, 11.57, 2.19], [3.34, 13.68, 2.63], [1.12, 8.96, 3.31], [3.34, 11.18, 3.73], [1.11, 13.33, 4.22], [3.34, 8.62, 4.79], [1.12, 10.81, 5.27], [3.34, 12.98, 5.75], [1.12, 8.27, 6.3], [3.34, 10.45, 6.8], [1.12, 12.62, 7.29], [3.34, 7.92, 7.83], [1.12, 10.1, 8.33], [3.34, 12.26, 8.83], [1.12, 7.57, 9.34], [3.34, 9.73, 9.87], [1.12, 11.92, 10.32], [3.34, 7.22, 10.89], [1.11, 9.38, 11.39], [3.34, 11.57, 11.87], [1.25, 13.76, 12.37], [3.34, 8.85, 13.0], [1.19, 11.21, 13.23], [3.34, 4.1, 14.62], [1.08, 8.88, 14.63], [3.34, 13.41, 14.9], [1.17, 11.21, 16.02], [3.34, 8.87, 16.27], [0.99, 6.91, 16.89], [3.34, 11.57, 17.38], [1.11, 9.41, 17.88], [3.34, 7.24, 18.37], [1.12, 11.95, 18.95], [3.34, 9.76, 19.4], [1.11, 7.61, 19.92], [3.34, 12.3, 20.41], [1.12, 10.15, 20.94], [3.34, 7.97, 21.42], [1.12, 12.69, 21.98], [3.34, 10.51, 22.46], [1.11, 8.35, 22.96], [3.34, 13.05, 23.48], [1.11, 10.89, 24.01], [3.34, 8.69, 24.43], [1.12, 13.42, 25.06], [3.34, 11.28, 25.52], [1.11, 9.04, 25.94], [1.15, 2.01, 14.63], [3.34, 10.81, 14.63]], "top_of_the_easiest_route_A": [[1.11, 2.81, 0.49], [3.34, 4.98, 0.5], [1.11, 0.24, 1.03], [3.34, 2.45, 1.87], [3.34, 0.03, 26.59], [1.11, 4.84, 27.13], [3.34, 2.54, 27.31], [1.11, 9.68, 0.49], [3.34, 11.85, 0.5], [1.11, 7.11, 1.03], [3.34, 9.32, 1.87], [3.34, 6.89, 26.59], [1.11, 11.71, 27.13], [3.34, 9.41, 27.31], [1.14, 4.7, 2.19], [3.37, 6.8, 2.62], [1.15, 2.06, 3.3], [3.38, 4.28, 3.72], [1.16, 6.43, 4.2], [3.4, 1.71, 4.78], [1.18, 3.9, 5.25], [3.42, 6.06, 5.73], [1.2, 1.35, 6.28], [3.43, 3.51, 6.77], [1.21, 5.68, 7.26], [3.45, 0.97, 7.82], [1.22, 3.14, 8.3], [3.46, 5.3, 8.77], [1.25, 0.6, 9.33], [3.46, 2.76, 9.84], [1.25, 4.95, 10.25], [3.48, 0.22, 10.9], [1.25, 2.34, 11.38], [3.48, 4.58, 11.75], [1.53, 6.82, 12.23], [3.44, 1.92, 13.03], [1.21, 4.17, 13.14], [3.32, 4.08, 14.57], [1.04, 1.91, 14.64], [3.24, 6.64, 15.19], [0.99, 4.49, 15.96], [3.2, 2.26, 16.39], [0.87, 0.12, 16.91], [3.2, 4.82, 17.44], [0.97, 2.64, 17.88], [3.2, 0.47, 18.42], [0.99, 5.17, 18.94], [3.23, 2.98, 19.43], [1.0, 0.81, 19.93], [3.24, 5.51, 20.45], [1.02, 3.34, 20.95], [3.25, 1.16, 21.45], [1.03, 5.88, 21.99], [3.27, 3.7, 22.48], [1.04, 1.52, 22.97], [3.28, 6.22, 23.5], [1.06, 4.06, 24.02], [3.3, 1.85, 24.45], [1.08, 6.57, 25.06], [3.32, 4.44, 25.54], [1.09, 2.19, 25.94], [1.14, 11.56, 2.19], [3.37, 13.66, 2.62], [1.15, 8.93, 3.3], [3.38, 11.15, 3.72], [1.16, 13.3, 4.2], [3.4, 8.58, 4.77], [1.18, 10.76, 5.25], [3.42, 12.93, 5.73], [1.2, 8.22, 6.27], [3.43, 10.39, 6.78], [1.21, 12.55, 7.27], [3.45, 7.84, 7.79], [1.22, 10.01, 8.3], [3.46, 12.19, 8.79], [1.24, 7.49, 9.29], [3.47, 9.65, 9.84], [1.25, 11.82, 10.29], [3.56, 7.12, 10.81], [1.24, 9.26, 11.35], [3.47, 11.46, 11.76], [1.23, 13.63, 12.49], [3.41, 8.84, 13.04], [1.14, 11.09, 13.19], [3.28, 10.97, 14.59], [1.04, 8.73, 14.68], [2.86, 13.58, 15.48], [0.98, 11.31, 16.01], [3.21, 9.08, 16.32], [0.97, 6.97, 16.8], [3.2, 11.68, 17.47], [0.99, 9.48, 17.89], [3.2, 7.32, 18.38], [0.98, 12.02, 18.96], [3.22, 9.84, 19.42], [1.0, 7.67, 19.91], [3.24, 12.38, 20.46], [1.02, 10.2, 20.96], [3.25, 8.03, 21.44], [1.03, 12.74, 22.0], [3.27, 10.56, 22.48], [1.05, 8.39, 22.97], [3.28, 13.09, 23.5], [1.06, 10.92, 24.02], [3.3, 8.72, 24.45], [1.08, 13.44, 25.07], [3.31, 11.3, 25.54], [1.1, 9.06, 25.94], [-0.05, 6.29, 13.82]]}, "notes_on_the_results": {"doubts": ["For Si in place of Mo, with one Mo vacancy, at the boundary: in this narrow cell it can travel through its periodic image, by a closed row of displaced atoms or by leaving a part of itself behind, which is no lone defect's route. Such forms, and the hops whose proposed paths do so, were set aside. ", "For Si in place of Mo, with one Mo vacancy, at the boundary: its highest hop along [33-1] moves 8 atoms at once, by 8.1 Å in all, in a cell only 8.2 Å wide, so its barrier may depend on that width.", "For Si as an interstitial, or on a site beside an interstitial Mo atom, at the boundary: its highest hop along [33-1] moves 3 atoms at once, by 7.2 Å in all, in a cell only 8.2 Å wide, so its barrier may depend on that width."]}, "run_times": ["search for forms and paths on the learned potential PET-MAD, 38 runs (107 to 129 atoms): 2 to 3,195 s each on 8 vCPUs (AMD EPYC, AMD EPYC 9755, Intel Xeon).", "search for forms and paths on the learned potential PET-MAD, 4 runs (107 to 109 atoms): 50 to 3,485 s each on 16 vCPUs (AMD EPYC, Intel Xeon).", "force constants on the learned potential PET-MAD, from which DFT's optimiser starts, 28 runs (107 to 109 atoms): 25 to 246 s each on 8 vCPUs (AMD EPYC, Intel Xeon).", "r²SCAN relaxations of forms, paths and saddles in the DFT code, 40 runs (107 to 109 atoms): 9 to 308 s each on one H100.", "r²SCAN single point, with a search for lower electronic states, in the DFT code, 24 runs (107 to 128 atoms): 33 to 48 s each on one H100.", "PBEsol stresses of the perfect crystal, for its lattice, in the DFT code (1 atoms): 5 s on 16 vCPUs (AMD EPYC).", "PBEsol single point, with a search for lower electronic states, in the DFT code, 9 runs (107 to 109 atoms): 339 to 642 s each on 8 vCPUs (AMD EPYC, AMD EPYC 9755, Intel Xeon).", "RPBE stresses of the perfect crystal, for its lattice, in the DFT code (1 atoms): 4 s on 16 vCPUs (AMD EPYC).", "RPBE single point, with a search for lower electronic states, in the DFT code, 9 runs (107 to 109 atoms): 310 to 615 s each on 8 vCPUs (AMD EPYC, AMD EPYC 9755, Intel Xeon).", "r²SCAN single point, with a search for lower electronic states, in the DFT code (108 atoms): 41 s on one H200.", "r²SCAN relaxations of forms, paths and saddles in the DFT code, 5 runs (127 to 128 atoms): 366 to 999 s each on 8 vCPUs (AMD EPYC, Intel Xeon).", "PBEsol single point, with a search for lower electronic states, in the DFT code, 3 runs (127 to 128 atoms): 24 to 27 s each on one H100.", "RPBE single point, with a search for lower electronic states, in the DFT code, 3 runs (127 to 128 atoms): 15 to 37 s each on one H100.", "r²SCAN single point, with a search for lower electronic states, in the DFT code (128 atoms): 265 s on 16 vCPUs (AMD EPYC).", "PBEsol single point, with a search for lower electronic states, in the DFT code (128 atoms): 143 s on 16 vCPUs (AMD EPYC).", "RPBE single point, with a search for lower electronic states, in the DFT code (128 atoms): 108 s on 16 vCPUs (AMD EPYC)."]}